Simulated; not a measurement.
{"formula": "AlVAsO6", "space_group": "P4_2nm", "property": "dielectric response", "method": {"name": "r²SCAN+U (U = 1 eV on V) finite displacements for the vibrations and the Born charges, by forces and Berry phases, and HSE06 perturbation theory for the electronic permittivity, at 0 K, in its magnetic order", "program": "dft", "known_error": "In our tests of this method on magnetic insulators in which HSE06 gave a value, most of them with a U, the electronic permittivity was typically 5% from the measured one (12 crystals, whose mean errors reached 10%), and the static one typically 7% (15, many measured at room temperature, whose mean errors reached 21%)."}, "notes": ["Perturbation theory here doesn't take r²SCAN with spin, so the electronic permittivity is HSE06's, on the same structure.", "The indices and the reflectance, at normal incidence, hold well below the gap and above the vibrations, and the polarisability is by Clausius and Mossotti's relation. A single permittivity is a mean over directions, and the single index and the reflectance follow from the mean electronic permittivity. The principal indices are listed lowest first, and the birefringence is their spread.", "Tensors have x along a and y in the plane of a and b, and a Born tensor is that of the atom at its site's listed position, with a row for each direction of the field. An element's sites are numbered in the structure's order.", "The listed frequencies are harmonic, at Γ and transverse, with each degenerate set given once. Stability away from Γ wasn't calculated.", "The static permittivity is for a cell that keeps its shape, so it leaves out any part from a piezoelectric strain.", "The remaining notes are on the crystal's structure and ground state.", "r²SCAN+U can choose the wrong magnetic order, or give one to a crystal that really has none.", "A U can give moments to a compound with one d electron that really has none, as it does the metal SrVO₃, and VO₂, whose ions really pair."], "values": {"static_permittivity": 20.8, "electronic_permittivity": 4.82, "ionic_permittivity": 16.0, "refractive_index": 2.2, "principal_refractive_indices": [2.146, 2.146, 2.292], "birefringence": 0.146, "reflectance_below_the_gap": 0.14, "electronic_polarisability_Å3_per_formula_unit": 11.1, "static_permittivity_tensor": [[23.0, 0, 0], [0, 23.0, 0], [0, 0, 16.6]], "electronic_permittivity_tensor": [[4.6, 0, 0], [0, 4.6, 0], [0, 0, 5.25]], "born_charges_e": [{"site": "Al", "mean": 3.38, "tensor": [[3.33, -0.36, 0], [-0.36, 3.33, 0], [0, 0, 3.47]]}, {"site": "V", "mean": 5.5, "tensor": [[5.3, -1.17, 0], [-1.17, 5.3, 0], [0, 0, 5.9]]}, {"site": "As", "mean": 5.29, "tensor": [[5.19, -0.62, 0], [-0.62, 5.19, 0], [0, 0, 5.5]]}, {"site": "O1", "mean": -2.54, "tensor": [[-2.81, -1.45, -0.32], [-1.45, -2.81, -0.32], [-0.19, -0.19, -1.98]]}, {"site": "O2", "mean": -2.21, "tensor": [[-1.86, -0.45, -0.41], [-0.45, -1.86, -0.41], [-0.39, -0.39, -2.91]]}, {"site": "O3", "mean": -2.34, "tensor": [[-2.23, -0.87, 0.44], [-0.87, -2.23, 0.44], [0.72, 0.72, -2.55]]}], "infrared_active_frequencies_cm-1": [155, 228, 295, 333, 352, 364, 395, 414, 439, 439, 497, 497, 526, 559, 584, 607, 625, 636, 652, 665, 773, 807], "permittivity_that_each_adds": [0.58, 0.02, 8.78, 0.03, 0.2, 0.13, 0.82, 0.01, 0.32, 2.48, 0.25, 1.26, 0.19, 0.1, 0.02, 0.01, 0.01, 0.11, 0.0, 0.69, 0.0, 0.0], "other_optical_frequencies_cm-1": [174, 235, 252, 324, 344, 404, 416, 472, 502, 586, 654, 705, 743, 765, 839], "highest_polar_longitudinal_frequency_cm-1": 862}, "structure": {"cell": {"a": 4.384, "c": 8.632}, "sites": [["Al", "2a", 0, 0, 0], ["V", "2a", 0, 0, 0.3319], ["As", "2a", 0, 0, 0.665], ["O", "4c", 0.1916, 0.1916, 0.8274], ["O", "4c", 0.1938, 0.1938, 0.5048], ["O", "4c", 0.2029, 0.2029, 0.1622]], "relaxed_in": "r²SCAN+U (U = 1 eV on V)", "starting_structure": "a calculated one from the Alexandria database"}, "ground_state": {"method": "r²SCAN+U", "program": "dft", "energy_above_hull_meV_per_atom": 0, "magnetic_order": "antiferromagnetic"}, "notes_on_the_results": {"notes": ["Of the 16.0 that the ions add to the mean permittivity, 8.78 comes from the vibration at 295 cm⁻¹ (kinetic energy 59% O and 33% V) and 2.48 from that at 439 cm⁻¹ (41% V, 40% O and 11% As). The lowest vibration that adds 0.1 or more is at 155 cm⁻¹ (52% As and 39% V), and adds 0.58. The polar vibrations' mean frequency, weighted by what each adds and taken over inverse squares, is 320 cm⁻¹.", "The lowest optical vibration's kinetic energy is 52% As and 39% V, and the highest one's 100% O.", "For comparison, the crystal was relaxed again and calculated wholly in PBEsol, with a U of 2.4 eV on V. Its volume there is 0.5% larger. Its gap on the k-mesh is then 1.55 eV. That gives a mean electronic permittivity of 5.85 and a static one of 21.6, with the lowest vibration at 153 cm⁻¹. That relaxation, and any run in PBEsol with phonons or Berry phases, count in this record's times, but not in its values."]}, "run_times": {"this_property": ["r²SCAN+U finite-difference Γ-point phonons with their ground state (18 atoms, 100 k-points, spin-polarised): 7.1 min on 16 vCPUs (Intel Xeon).", "r²SCAN+U single point with Berry-phase polarisation, 22 runs (18 atoms, 196 k-points, spin-polarised): 13 to 66 s each on 16 vCPUs, summing to 12 min.", "HSE06 single point (18 atoms, 32 k-points, spin-polarised): 88 s on 16 vCPUs (Intel Xeon).", "HSE06 DFPT permittivity and Born charges with their ground state (18 atoms, 32 k-points, further k-points of its own for the field's response, spin-polarised): 14 min on 16 vCPUs (Intel Xeon).", "PBEsol+U single point, 5 runs (18 atoms, spin-polarised): from 9 s (36 k-points, light settings) to 34 s (216 k-points) on 4 vCPUs (AMD EPYC), summing to 79 s.", "PBEsol+U search for the lowest filling of the orbitals, 2 runs (18 atoms, 18 k-points, spin-polarised, light settings): 10 to 17 s each on 4 vCPUs (AMD EPYC).", "PBEsol+U relaxation (18 atoms, 64 k-points, spin-polarised, 5 steps): 11 s on 16 vCPUs (AMD EPYC).", "PBEsol+U single point with band energies, 3 runs (18 atoms, 216 k-points, spin-polarised): from 14 s (bands at 26 k-points) to 20 s (bands at 88 k-points) on 16 vCPUs (AMD EPYC), summing to 50 s.", "PBEsol+U DFPT Γ-point phonons, permittivity and Born charges with their ground state (18 atoms, 100 k-points, further k-points of its own for the field's response, spin-polarised): 3.1 min on 16 vCPUs (Intel Xeon).", "Together these used 10 vCPU-hours."]}}